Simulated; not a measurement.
{"formula": "Ba2V4Te3O18", "space_group": "C2/c", "property": "relaxed structure and ground state", "method": {"name": "r²SCAN", "program": "dft", "spin_orbit_shift_from": {"band gap": "r²SCAN+SOC", "formation energy": "r²SCAN+SOC"}, "in_general": "The crystal is relaxed with density functional theory in a plane-wave PAW code, using r²SCAN, a meta-GGA functional, with spin. DFT starts from a learned potential's guess (PET-MAD or PET-OMat) where that lies near the starting structure, and from the starting structure too where the guess goes far. A few collinear magnetic orders are tried wherever a moment survives, and the relaxation keeps the starting symmetry unless such an order lowers it. All this is at 0 K, for perfectly ordered crystals, without zero-point energy, spin–orbit coupling, a Hubbard U or long-range dispersion forces."}, "values": {"volume_Å3_per_atom": 15.3, "density_g_per_cm3": 4.62, "formation_energy_eV_per_atom": -2.259, "cohesive_energy_eV_per_atom": 5.25, "band_gap_eV": 3.2, "least_direct_gap_eV": 3.23, "formation_energy_with_spin_orbit_eV_per_atom": -2.252, "band_gap_with_spin_orbit_eV": 3.19, "magnetic_order": "none"}, "structure": {"cell": {"a": 19.897, "b": 5.672, "c": 14.824, "beta": 99.09}, "sites": [["Ba", "8f", 0.1648, 0.0761, 0.2937], ["V", "8f", 0.0169, 0.1014, 0.101], ["V", "8f", 0.2264, 0.0269, 0.0881], ["Te", "4e", 0, 0.635, 0.25], ["Te", "8f", 0.1102, 0.3965, 0.9681], ["O", "8f", 0.0264, 0.1814, 0.9822], ["O", "8f", 0.0442, 0.1438, 0.6848], ["O", "8f", 0.054, 0.2205, 0.3764], ["O", "8f", 0.0793, 0.278, 0.1483], ["O", "8f", 0.0909, 0.3157, 0.843], ["O", "8f", 0.167, 0.1209, 0.9872], ["O", "8f", 0.1962, 0.1863, 0.6443], ["O", "8f", 0.1942, 0.4258, 0.4359], ["O", "8f", 0.2371, 0.252, 0.1593]], "relaxed_in": "r²SCAN", "starting_structure": "a measured one from the Crystallography Open Database", "before_relaxation": {"space_group": "C2/c", "cell": {"a": 19.81, "b": 5.619, "c": 14.817, "beta": 98.87}, "sites": [["Ba", "8f", 0.164, 0.0646, 0.2953], ["V", "8f", 0.0176, 0.0934, 0.1012], ["V", "8f", 0.2258, 0.0166, 0.0868], ["Te", "4e", 0, 0.6253, 0.25], ["Te", "8f", 0.1101, 0.3997, 0.9691], ["O", "8f", 0.0253, 0.1855, 0.9816], ["O", "8f", 0.0456, 0.155, 0.6861], ["O", "8f", 0.0528, 0.2106, 0.3734], ["O", "8f", 0.0802, 0.2718, 0.1486], ["O", "8f", 0.0906, 0.3262, 0.8438], ["O", "8f", 0.1667, 0.1241, 0.9864], ["O", "8f", 0.1944, 0.2002, 0.6409], ["O", "8f", 0.1944, 0.4144, 0.4371], ["O", "8f", 0.237, 0.2387, 0.1606]]}}, "measured": ["Measured at an unlisted temperature: a = 19.810 Å, b = 5.619 Å, c = 14.817 Å and β = 98.87° (Liang et al., Journal of Solid State Chemistry, 2017; COD 1560485). The relaxed volume is 1.4% larger. In the measured cell, the relaxed fractional coordinates put every atom within 0.10 Å of its measured place."], "notes_on_the_results": {"notes": ["Relaxed Ba₂V₄Te₃O₁₈: space group C2/c, 54 atoms in the primitive cell, 15.30 Å³ per atom, 4.62 g/cm³", "Neighbours: Ba has 10 O at 2.69 to 3.08 Å. V1 has 5 O (4 at 1.65 to 1.89 and 1 at 2.12 Å) [VO₅ square pyramid]. V2 has 4 O at 1.64 to 1.83 Å [VO₄ tetrahedron, uneven bonds, angles 106 to 114°]. Te1 has 4 O (2 at 1.88 and 2 at 2.11 Å, the nearest two 96° apart). Te2 has 4 O at 1.89 to 2.10 Å. O1 has 2 V at 1.86 and 2.12 Å and 1 Te at 2.10 Å. O2, O6 and O8 have 1 Te at 1.88 to 2.07 Å, 1 V at 1.77 to 1.89 Å (Te–O–V 130 to 136°) and 1 Ba at 2.89 to 3.07 Å. O3 and O4 have 1 V at 1.65 to 1.66 Å and 1 Ba at 2.77 to 2.81 Å. O5 has 2 Te at 1.89 and 2.11 Å (129° apart) and 1 Ba at 2.82 Å. O7 and O9 have 1 V at 1.64 to 1.65 Å and 2 Ba at 2.69 to 3.08 Å. The shortest V–V distance is 3.18 Å and Ba–V 3.47 Å.", "DFT ends in this structure both from the starting structure and from a learned potential's guess.", "Formation energy: −2.259 eV per atom, from bcc Ba (space group Im-3m), bcc V (space group Im-3m), trigonal Te (space group P3_121) and O₂ molecules.", "Magnetism: no moments survive from a start with parallel spins.", "Band gap (r²SCAN): 3.20 eV, indirect, from the zone-boundary point k = (0.5, 0.5, 0) to a point near k = (0, 0.14, 0). The least direct gap is 3.23 eV, at the zone-boundary point k = (0.5, 0.5, 0). Here k is in the reciprocal axes of the conventional cell.", "Band gap in r²SCAN, with spin–orbit coupling: 3.19 eV, against 3.20 eV without it. With it the least direct gap is 3.23 eV.", "In r²SCAN the coupling raises the formation energy by 0.007 eV per atom, to −2.252."]}, "run_times": {"this_calculation": ["The learned potential PET-OMat, first guess at the structure, which DFT may not use (54 atoms): 11 s on 4 vCPUs (Intel Xeon).", "r²SCAN single point, 3 runs (54 atoms): from 15 s (15 k-points, spin-polarised) to 33 s (60 k-points) on 16 vCPUs, summing to 75 s.", "r²SCAN single point (54 atoms, 10 k-points): 24 s on 4 vCPUs (AMD EPYC).", "r²SCAN relaxation, 2 runs (54 atoms): 28 s (15 k-points, 10 steps) and 28 s (10 k-points, 8 steps) on 16 vCPUs.", "r²SCAN single point with band energies, 2 runs (54 atoms, 15 k-points): 28 s (bands at 38 k-points) and 31 s (bands at 45 k-points) on 16 vCPUs (AMD EPYC).", "r²SCAN+SOC single point with band energies (54 atoms, 10 k-points, bands at 10 k-points): 69 s on 16 vCPUs (Intel Xeon).", "Together these used 71 vCPU-minutes."]}}